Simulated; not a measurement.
{"formula": "Sc5CSe4", "space_group": "I4/mmm", "property": "electric field gradients and quadrupole couplings", "method": {"name": "r²SCAN", "program": "dft", "known_error": "In our tests on 74 crystals, 83 quadrupole couplings of various elements lay typically 10% from the measured ones, and within 25% four times in five, though small ones can be far off."}, "notes": ["The gradients are for atoms at rest. Vzz is the tensor's principal value of largest size. A coupling is the size of eQVzz/h, for the isotope's tabulated quadrupole moment Q (Stone, IAEA, INDC(NDS)-0833, 2021). A site's number counts its element's sites in the structure's order."], "caution": "Some of these results are doubtful; see the notes after them.", "values": {"sites": {"Sc1": {"Vzz_1e21_V_per_m2": 1.49, "asymmetry": 0.0, "Vzz_axis": "along c (towards a neighbouring Se)", "isotope": "45Sc", "quadrupole_coupling_size_MHz": 7.93, "highest_NQR_line_MHz": 1.7}, "Sc2": {"Vzz_1e21_V_per_m2": 1.82, "asymmetry": 0.0, "Vzz_axis": "along c (towards a neighbouring Se)", "isotope": "45Sc", "quadrupole_coupling_size_MHz": 9.69, "highest_NQR_line_MHz": 2.08}, "Sc3": {"Vzz_1e21_V_per_m2": -2.58, "asymmetry": 0.0, "Vzz_axis": "along c (towards a neighbouring C)", "isotope": "45Sc", "quadrupole_coupling_size_MHz": 13.7, "highest_NQR_line_MHz": 2.94}, "C": {"Vzz_1e21_V_per_m2": -2.8, "asymmetry": 0.0}, "Se1": {"Vzz_1e21_V_per_m2": 2.02, "asymmetry": 0.0}, "Se2": {"Vzz_1e21_V_per_m2": 3.87, "asymmetry": 0.0}}}, "structure": {"cell": {"a": 3.733, "c": 27.412}, "sites": [["Sc", "2a", 0, 0, 0], ["Sc", "4e", 0, 0, 0.2074], ["Sc", "4e", 0, 0, 0.4218], ["C", "2b", 0, 0, 0.5], ["Se", "4e", 0, 0, 0.0993], ["Se", "4e", 0, 0, 0.3069]], "relaxed_in": "r²SCAN", "starting_structure": "a calculated one from the Alexandria database"}, "ground_state": {"method": "r²SCAN", "program": "dft", "energy_above_hull_meV_per_atom": 88, "magnetic_order": "none"}, "notes_on_the_results": {"notes": ["At C, Se1 and Se2, a coarser mesh of k-points may change the gradient by up to a quarter, or by 0.04 × 10²¹ V/m² where it is small.", "The remaining notes are on the crystal's structure and ground state.", "Another structure of this formula, one from OQMD in space group I4/m, lies 58 meV per atom below the crystal."]}, "run_times": {"this_property": ["r²SCAN single point with electric field gradients, 2 runs (10 atoms): 17 s (1,152 k-points) and 18 s (2,048 k-points) on 16 vCPUs (Intel Xeon)."]}}